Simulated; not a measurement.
{"formula": "SrPd6SiAs3", "space_group": "P-6m2", "property": "Bader charges", "method": {"name": "r²SCAN, with Bader's analysis of the density", "program": "our DFT code", "known_error": "In our tests on over 100 crystals, our DFT code's and VASP's mean charges of an element differed by 0.01 e in the median, and by about 0.3 e at most, in perchlorates, where our DFT code's match a calculation with all the electrons."}, "notes": ["Sites are numbered by element in the order of the structure's list, and are given only where an element's atoms differ by 0.05 e or more.", "A Bader charge is not an oxidation state: in a salt it's usually smaller, and in an alloy it also counts how the atoms share the space.", "Our own script averages the atoms' charges, and gives any maximum of the density on a bond between two like atoms of a non-metal or metalloid to those atoms.", "Electrons between the atoms, as in an electride, count as an atom's unless the density has a maximum there."], "values": {"mean_charges_e": {"Sr": 1.38, "Pd": -0.23, "Si": 0.67, "As": -0.23}, "charges_of_unlike_sites_e": {"Pd1": -0.13, "Pd2": -0.32}, "mean_basin_volumes_Å3": {"Sr": 16.9, "Pd": 17.0, "Si": 11.5, "As": 18.2}}, "structure": {"cell": {"a": 7.35, "c": 3.948}, "sites": [["Sr", "1a", 0, 0, 0], ["Pd", "3j", 0.5319, 0.4681, 0], ["Pd", "3k", 0.2055, 0.7945, 0.5], ["Si", "1c", "1/3", "2/3", 0], ["As", "3k", 0.8117, 0.1883, 0.5]], "relaxed_in": "r²SCAN", "starting_structure": "a calculated one from the Open Quantum Materials Database"}, "ground_state": {"method": "r²SCAN", "program": "our DFT code", "energy_above_hull_meV_per_atom": 62, "magnetic_order": "none"}, "run_times": {"this_property": ["Our DFT code, r²SCAN single point with Bader charges (11 atoms, 637 k-points): 49 s on 4 vCPUs (AMD EPYC)."]}}